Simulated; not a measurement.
{"formula": "Sm3Co2Ge4", "space_group": "C2/m", "property": "electric field gradients and quadrupole couplings", "method": {"name": "r²SCAN", "program": "our DFT code", "known_error": "In our tests on 74 crystals, none a known magnet or with a U, 83 quadrupole couplings lay typically 10% from the measured ones, but small ones can be far off, and in four salts with nearly degenerate d orbitals Fe's Mössbauer splittings were mostly 1.6 to 3 times too large."}, "notes": ["The gradients are for atoms at rest. Vzz is the tensor's principal value of largest size. A coupling is the size of eQVzz/h, for the isotope's tabulated quadrupole moment Q (Stone, IAEA, INDC(NDS)-0833, 2021). A site's number counts its element's sites in the structure's order.", "The gradients are those of the magnetic state, whose order, uneven filling of the orbitals or slight distortion can give a site a gradient or an asymmetry that the structure's symmetry forbids. Where it makes a site's atoms differ, the largest is given. An NQR line leaves out the hyperfine field of that order, which would split it.", "In our tests on five metals of lanthanides with 4f in the core, each relaxed in both codes, our DFT code's and VASP's gradients at atoms other than the lanthanide and Pt differed by up to a quarter, and small ones and their asymmetries by more.", "Any hyperfine field from the 4f moments of Sm is left out.", "The remaining notes are on the crystal's structure and ground state.", "Sm is calculated as trivalent, with its 4f electrons held in the core, so their moment and levels are left out. Its PAW file is pslibrary's, regenerated with an added f projector that was set by agreement with VASP.", "r²SCAN puts the magnetic metals Cr, Fe and Co too low in energy beside many of their compounds, so one that has been made can seem unstable, most of all where that element is among its competing phases.", "A non-collinear magnetic order, of which none was calculated, may be lower.", "r²SCAN can give a metal moments that are too large, or that the real one lacks, and can choose the wrong order."], "caution": "Some of these results are doubtful; see the notes after them.", "values": {"sites": {"Sm1": {"Vzz_1e21_V_per_m2": null}, "Sm2": {"Vzz_1e21_V_per_m2": null}, "Co": {"Vzz_1e21_V_per_m2": 4.76, "asymmetry": 0.8, "Vzz_axis": "at 87° to its shortest bond (to Ge)", "isotope": "59Co", "quadrupole_coupling_size_MHz": 48.3, "highest_NQR_line_MHz": 9.66}, "Ge1": {"Vzz_1e21_V_per_m2": 9.21, "asymmetry": 0.91, "isotope": "73Ge", "quadrupole_coupling_size_MHz": 43.6, "highest_NQR_line_MHz": 6.76}, "Ge2": {"Vzz_1e21_V_per_m2": -12.7, "asymmetry": 0.21, "isotope": "73Ge", "quadrupole_coupling_size_MHz": 60.0, "highest_NQR_line_MHz": 9.97}}}, "structure": {"cell": {"a": 10.876, "b": 4.194, "c": 8.18, "beta": 107.94}, "sites": [["Sm", "2a", 0, 0, 0], ["Sm", "4i", 0.3774, 0, 0.3096], ["Co", "4i", 0.3087, 0, 0.6352], ["Ge", "4i", 0.1031, 0, 0.399], ["Ge", "4i", 0.2882, 0, 0.9203]], "relaxed_in": "r²SCAN", "starting_structure": "a calculated one from the Materials Project"}, "ground_state": {"method": "r²SCAN", "program": "our DFT code", "energy_above_hull_meV_per_atom": 27, "magnetic_order_without_4f_moments": "antiferromagnetic"}, "notes_on_the_results": {"notes": ["In 10²¹ V/m², Vzz comes out as +0.83 (asymmetry 0.64) at Sm1 and +4.13 (asymmetry 0.81) at Sm2. That isn't given as a value, since the 4f electrons are frozen as a round shell, which leaves out their own gradient.", "By Löwdin's projections, Co's d orbitals hold 7.85 electrons, and dxy + dx²−y² − (dxz + dyz)/2 − dz² is +0.11, with z along the axis of Vzz. These counts move charge from anions to cations, so they compare only between sites with like neighbours, and to about 0.03 electron. A positive imbalance makes Vzz more positive, but uneven p orbitals, which aren't counted, often outweigh it.", "At Ge1 and Ge2, a coarser mesh of k-points may change the gradient by up to a quarter, or by 0.04 × 10²¹ V/m² where it is small.", "Where the asymmetry is near 1, Vzz's sign and axis say little.", "The remaining notes are on the crystal's structure and ground state.", "In its magnetic order, a distortion shifts atoms by up to 0.01 Å, which is averaged out in the structure that is given."]}, "run_times": {"this_property": ["Our DFT code, r²SCAN single point with electric field gradients, 2 runs (18 atoms, spin-polarised): 80 s (270 k-points) and 2.8 min (540 k-points) on 16 vCPUs (AMD EPYC).", "Our DFT code, r²SCAN single point (18 atoms, 288 k-points, spin-polarised): 4.0 min on 16 vCPUs (AMD EPYC).", "Together these used 2.2 vCPU-hours."]}}